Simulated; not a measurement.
{"formula": "TmAuIn", "space_group": "P-62m", "property": "optical response and colour of a metal", "method": {"name": "r²SCAN", "program": "our DFT code", "known_error": "In our tests on 21 metals, its reflectance near 633 nm missed the measured one by 4 percentage points in the median, but by 19 to 28 in copper, TiN and AuAl₂, and in an earlier test by 38 in VN."}, "notes": ["The spectrum is that of independent particles, without local fields or spin–orbit coupling. The free electrons' damping isn't calculated, but taken as 0.1 eV. The transitions between bands are smeared by 0.1 eV, and their lifetimes, which would smooth peaks and dips, are left out.", "A reflectance is a flat surface's at normal incidence, and the colour is that of its mirror reflection in daylight. They and ε are means over polarisations. The film is free-standing and has that mean ε, and the sunlight is AM1.5G. The sphere is far smaller than the wavelength, and a value for a range is a mean over photon energy. The dip is the lowest clear local minimum from 390 to 750 nm, and its place is only rough.", "r²SCAN puts the filled d bands of Au too high, so any transitions from them begin too low, in a true metal by some tenths of an eV. The 4f electrons of Tm are held in the core, so every transition from or to them is missing.", "The lowest plasmon is taken as the first energy at which ε₁ rises through zero with an ε₂ under 2, or under 5 if that zero is sharp. The strongest peak of energy loss can lie far higher. Over 8 eV ε₁ often grazes zero, so the plasmon can be many eV wide, and another zero could have counted. Its energy hasn't been tested against measurement.", "The remaining notes are on the crystal's structure and ground state.", "Tm is calculated as trivalent, with its 4f electrons held in the core, so their moment and levels are left out. Its PAW file is pslibrary's, regenerated with an added f projector that was set by agreement with VASP.", "The ground state's values with spin–orbit coupling are our DFT code's without it, plus the changes that VASP finds in r²SCAN, since our DFT code can't add it with our PAW files that hold 4f electrons in the core."], "caution": "The crystal's structure or ground state is in some doubt; see the notes after the results.", "structure": {"cell": {"a": 7.686, "c": 3.867}, "sites": [["Tm", "3f", 0.4022, 0, 0], ["Au", "1a", 0, 0, 0], ["Au", "2d", "1/3", "2/3", 0.5], ["In", "3g", 0.7358, 0, 0.5]], "relaxed_in": "r²SCAN", "starting_structure": "a calculated one from the Materials Project"}, "values": {"unscreened_plasma_energy_of_free_electrons_eV": 3.6, "least_unscreened_plasma_energy_over_polarisations_eV": 1.84, "polarisation_of_plasmon_and_onset": "along c", "lowest_plasmon_eV": 12.76, "interband_onset_eV": null, "reflectance_percent": {"450 nm": 47, "550 nm": 60, "633 nm": 58, "650 nm": 60}, "permittivity_at_633_nm": {"ε1": -1.7, "ε2": 20}, "dip_in_reflectance": {"wavelength_nm": 440, "reflectance_percent": 45}, "interband_ε2": {"0.5 eV": 11, "0.75 eV": 8.8, "1 eV": 26, "1.25 eV": 41, "1.5 eV": 41, "2 eV": 19, "3 eV": 17, "5 eV": 5.6}, "plasmonic_quality_−ε1/ε2_at_633_nm": 0.09, "colour_CIELAB": {"L*": 80, "a*": -3, "b*": 10, "C*": 10}, "sunlight_absorbed_by_an_opaque_piece_percent": 42, "daylight_through_a_10_nm_film_percent": 23, "width_of_hyperbolic_range_eV": 0.31, "absorption_of_a_small_sphere_in_water_um2_per_um3": {"400 to 700 nm": 15, "700 to 1350 nm": 3.3}, "mean_interband_ε2_from_800_to_2500_nm": 26}, "ground_state": {"method": "r²SCAN", "program": "our DFT code", "energy_above_hull_meV_per_atom": 0, "magnetic_order_without_4f_moments": "none"}, "notes_on_the_results": {"notes": ["The free electrons' plasma energy is 3.60 eV (1.8 across c and 5.7 along c). The plasmon is given for light polarised along c, where the crystal conducts best. That polarisation's ε₁ first rises through zero at 0.89 eV, but with an ε₂ of 14 that is too damped to count as a plasmon. The lowest zero that is sharp, or has little loss, is the plasmon at 12.76 eV.", "Up to 8 eV, the mean ε₂ of the transitions between bands has local peaks of 44 at 1.4 eV and 18 at 3.1 eV. For light polarised along c, the ε₂ of the transitions between bands is already over 1 at 0.3 eV, the lowest energy that is looked at, so no onset is given. A clear window, in which it stays under 1 just above the plasmon, is looked for only where the plasmon lies under 5 eV.", "At 633 nm, by axis, ε is 2.3 + 23i across c and −9.9 + 13i along c. Depending on the polarisation, it reflects 54% across c and 66% along c, a contrast of 12 points.", "Between 0.5 and 5 eV, a small sphere of it in water absorbs with its most prominent peak at 2.46 eV, where its cross-section for each volume is 21 μm² per μm³ and ε is −1.2 + 7.8i for the polarisation that absorbs most. By 5 eV that cross-section has risen further, to 89. The sphere's plasmon needs ε₁ near −3.5 and a small ε₂.", "From 0.52 eV to 0.83 eV the crystal is hyperbolic: ε₁ is negative for one polarisation and positive for another, and in both larger in size than ε₂. The loss matters least at 0.73 eV, where ε is 32 + 12i across c and −30 + 11i along c. Its lower end is set by the positive ε₁, and just beyond it ε is 16 + 17i across c. Its upper end is set by the negative ε₁, and just beyond it ε is −8.7 + 11i along c.", "The remaining notes are on the crystal's structure and ground state.", "Learned potentials relaxed some other structures of this formula and put them higher, and DFT didn't calculate them, so one may still be lower."]}, "run_times": {"this_property": ["Our DFT code, r²SCAN single point with independent-particle optics (9 atoms, 396 k-points, 72 empty bands): 61 min on 4 vCPUs (AMD EPYC)."]}}